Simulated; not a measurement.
{"formula": "CaFe3(CO3)4", "space_group": "R3", "property": "lattice thermal conductivity", "of": {"temperature_K": 300}, "method": {"name": "harmonic phonons by finite displacements in r²SCAN+U", "program": "Our DFT code for the forces and phonopy 4.13 for the interpolation, with our own scripts for the force constants and sums", "known_error": "In our tests of r²SCAN, 11 of 136 crystals with a measured structure had an imaginary mode, and in 7 crystals whose lowest mode was at 20i to 73i cm⁻¹, VASP's lay within 9 cm⁻¹ of it."}, "notes": ["Its magnetic state has less symmetry than its space group, as has any distortion that comes with it, which can split modes, and where it makes two kinds of one named point, the softer is listed.", "Wavevectors q are in the reciprocal axes of the conventional cell. After ≡ comes the shortest equivalent one.", "The remaining notes are on the crystal's structure and ground state.", "In our tests on oxides, the gap in r²SCAN with a U missed measured ones by 0.5 eV on average, and was about as often too wide as too narrow.", "r²SCAN+U can choose the wrong magnetic order, or give one to a crystal that really has none.", "With a U, an order of the d orbitals can distort a crystal far more than it really does."], "caution": "Some of these results are doubtful; see the notes after them.", "values": {"conductivity_W_per_m_K": null}, "structure": {"cell": {"a": 9.598, "c": 7.982}, "sites": [["Ca", "3a", 0, 0, 0], ["Fe", "9b", 0.0066, 0.5422, 0.0175], ["C", "3a", 0, 0, 0.519], ["C", "9b", 0.1264, 0.3337, 0.8533], ["O", "9b", 0.0151, 0.6, 0.5403], ["O", "9b", 0.1288, 0.4531, 0.4991], ["O", "9b", 0.1346, 0.1331, 0.5192], ["O", "9b", 0.1405, 0.4733, 0.8568]], "relaxed_in": "r²SCAN+U (U = 2.5 eV on Fe)", "starting_structure": "a calculated one from the Alexandria database"}, "ground_state": {"method": "r²SCAN+U", "program": "our DFT code", "energy_above_hull_meV_per_atom": 18, "magnetic_order": "antiferromagnetic"}, "notes_on_the_results": {"notes": ["No conductivity was calculated, since the Boltzmann equation needs every phonon to be real.", "There are imaginary modes at 7 of the 8 wavevectors that were calculated. The lowest calculated mode is 197i cm⁻¹ at q = (0, 0, 3/2) ≡ (0, 1, 1/2). It has 77% of its kinetic energy on O and 13% on C. O moves furthest. So the crystal would distort at 0 K, unless zero-point motion prevents it. Heat can make such a structure stable, which harmonic phonons can't show.", "Its d or f orbitals are ordered, and how its modes split depends on which of their states the search found.", "The remaining notes are on the crystal's structure and ground state.", "The crystal's relaxation began in space group R32 with 20 atoms in the primitive cell, and didn't keep that symmetry."]}, "run_times": {"this_property": ["Our DFT code, r²SCAN+U single point, 541 runs (spin-polarised): from 53 s (40 atoms, 64 k-points) to 4.1 min (80 atoms, 32 k-points) on 16 vCPUs (AMD EPYC), summing to 22 h.", "Our DFT code, PBEsol+U single point, 3 runs (40 atoms, spin-polarised): from 18 s (24 k-points) to 70 s (100 k-points) on 16 vCPUs (AMD EPYC), summing to 1.9 min.", "Our DFT code, PBEsol+U search for the lowest filling of the orbitals (40 atoms, 8 k-points, spin-polarised, light settings): 2.4 min on 4 vCPUs (AMD EPYC).", "Our DFT code, PBEsol+U relaxation (40 atoms, 24 k-points, spin-polarised, 6 steps): 40 s on 16 vCPUs (AMD EPYC).", "Our DFT code, PBEsol+U single point with band energies, 2 runs (40 atoms, 100 k-points, spin-polarised): 99 s (bands at 53 k-points) and 2.5 min (bands at 115 k-points) on 16 vCPUs (AMD EPYC).", "Our DFT code, PBEsol+U DFPT permittivity and Born charges with their ground state (40 atoms, 48 k-points, spin-polarised): 39 min on 16 vCPUs (AMD EPYC).", "phonopy, phonon spectrum and thermal properties from given force constants (20 atoms): 10 s on 4 vCPUs (AMD EPYC).", "phonopy, phonon density of states from given force constants (20 atoms): 5 s on 4 vCPUs (AMD EPYC).", "Together these used 361 vCPU-hours."]}}